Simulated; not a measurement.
{"formula": "Cs4La3YS8", "space_group": "R-3m", "property": "effective masses", "method": {"name": "r²SCAN+rVV10 without spin–orbit coupling or phonons, as the bare bands' conductivity masses, averaged over each edge's carriers at 300 K", "program": "The DFT code and BoltzTraP2 26.3.1", "known_error": "In our tests against HSE06 with spin–orbit coupling, r²SCAN's mean masses were 8% off for the electrons of 12 semiconductors and 13% off for the holes of nine, which were mostly too light."}, "notes": ["A carrier's mass is the harmonic mean over directions.", "The distance to the next band is the least at one k-point, among the states within 0.1 eV of the edge.", "Spin–orbit coupling splits a degenerate valence top, and can make the holes' density-of-states mass lighter.", "The calculated cell is nearly 4 copies of a smaller one. That folds the bands, so the next band can be the same one, brought from another wavevector.", "The remaining notes are on the crystal's structure and ground state.", "The gap in r²SCAN+rVV10 is typically 20 to 30% too narrow, by our tests."], "structure": {"cell": {"a": 8.497, "c": 24.099}, "sites": [["Cs", "3a", 0, 0, 0], ["Cs", "9e", 0.5, 0, 0], ["La", "9d", 0.5, 0, 0.5], ["Y", "3b", 0, 0, 0.5], ["S", "6c", 0, 0, 0.2303], ["S", "18h", 0.161, 0.839, 0.5622]], "relaxed_in": "r²SCAN+rVV10", "starting_structure": "a calculated one from the Alexandria database"}, "values": {"electron_mass_mₑ": 0.61, "electron_masses_by_direction_mₑ": {"in the ab plane": 0.59, "along c": 0.66}, "electron_density_of_states_mass_mₑ": 0.98, "effective_density_of_conduction_states_at_300_K_per_cm3": 2.4e+19, "distance_to_the_next_conduction_band_eV": 0.01, "hole_mass_mₑ": 1.5, "hole_masses_by_direction_mₑ": {"in the ab plane": 1.2, "along c": 2.7}, "hole_density_of_states_mass_mₑ": 3.4, "effective_density_of_valence_states_at_300_K_per_cm3": 1.6e+20, "distance_to_the_next_valence_band_eV": 0.0}, "ground_state": {"method": "r²SCAN+rVV10", "program": "dft", "energy_above_hull_meV_per_atom": 10, "magnetic_order": "none"}, "notes_on_the_results": {"notes": ["Two bands meet at the valence top, to within 5 meV."]}, "run_times": {"this_property": ["r²SCAN+rVV10 single point with band energies, 6 runs (16 atoms, 25 k-points): from 8 s (bands at 17 k-points) to 39 s (bands at 320 k-points) on 16 vCPUs, summing to 2.4 min.", "BoltzTraP2, band interpolation and Boltzmann transport (16 atoms, 12 bands, 481 irreducible k-points): 8 s on 4 vCPUs (Intel Xeon).", "Together these used 38 vCPU-minutes."]}}